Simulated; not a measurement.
{"formula": "ZnNi(CN)4", "space_group": "P4_2/mcm", "property": "Seebeck coefficient against doping and temperature", "of": {"carriers": "holes"}, "method": {"name": "Boltzmann equation at a constant relaxation time, on HSE06's bands with spin–orbit coupling, as our own script fitted them to its levels and r²SCAN's", "program": "The DFT code and BoltzTraP2 26.3.1", "known_error": "In our only tests with gaps over 1 eV in r²SCAN, on three oxides and TiCoSb, whose gaps reach 2.2 eV, it fell short of all 14 measured coefficients, typically by a third. Our checks add no k-points between the lines that a note describes, so a value can occasionally be off by several times what they show, above all where many bands cross near an edge, as in a supercell."}, "notes": ["Each mass is that of one parabolic band with as many holes and the same conductivity or Seebeck coefficient.", "The values without an axis are for grains of all orientations side by side.", "While one sign of carrier conducts, the coefficient depends on how the relaxation time changes with energy, and not on its length. The second set of values has scattering in proportion to the density of states, which in doped crystals missed measurements by more, nearly always falling short, and sometimes had the wrong sign.", "Doping only moves the Fermi level in the static crystal's bands, which is crude at 10²¹ per cm³. Phonon drag and polarons are left out, and whether the crystal can be so doped or so heated isn't calculated.", "The remaining notes are on the crystal's structure and ground state.", "The gap in r²SCAN is typically 20 to 30% too narrow, by our tests."], "caution": "Some of these results are doubtful; see the notes after them.", "values": {"net_doping_per_cm3": [1e+18, 1e+19, 1e+20, 1e+21], "seebeck_coefficient_microvolt_per_K": {"300 K": [809, 610, 412, 208], "600 K": [811, 613, 414, 209], "900 K": [813, 615, 416, 211]}, "seebeck_coefficient_with_scattering_by_density_of_states_microvolt_per_K": {"300 K": [817, 618, 420, 220], "600 K": [823, 624, 425, 221], "900 K": [823, 624, 425, 221]}, "seebeck_coefficient_by_axis_microvolt_per_K": {"a": {"300 K": [810, 612, 413, 209], "600 K": [812, 613, 414, 209], "900 K": [813, 615, 416, 211]}, "c": {"300 K": [782, 584, 385, 184], "600 K": [806, 608, 409, 206], "900 K": [818, 620, 421, 218]}}, "conductivity_over_relaxation_time_1e18_per_ohm_m_s": {"300 K": [0.00048, 0.0048, 0.048, 0.45], "600 K": [0.00028, 0.0028, 0.028, 0.26], "900 K": [0.0002, 0.002, 0.02, 0.18]}, "conductivity_over_relaxation_time_by_axis_1e18_per_ohm_m_s": {"a": {"300 K": [0.00069, 0.0069, 0.069, 0.65], "600 K": [0.00041, 0.0041, 0.04, 0.38], "900 K": [0.00028, 0.0028, 0.028, 0.26]}, "c": {"300 K": [6.2e-05, 0.00061, 0.0061, 0.053], "600 K": [3.2e-05, 0.00032, 0.0032, 0.029], "900 K": [2.2e-05, 0.00022, 0.0022, 0.021]}}, "fermi_level_below_the_valence_band_top_eV": {"300 K": [-0.21, -0.15, -0.09, -0.02], "600 K": [-0.44, -0.33, -0.21, -0.08], "900 K": [-0.69, -0.51, -0.33, -0.14]}, "conductivity_mass_in_electron_masses": {"300 K": [58, 58, 59, 63], "600 K": [100, 100, 100, 110], "900 K": [140, 140, 140, 150]}, "seebeck_mass_in_electron_masses": {"300 K": [12, 12, 11, 10], "600 K": [5.9, 5.9, 5.8, 5.2], "900 K": [4.0, 4.0, 3.9, 3.5]}, "highest_power_factor_over_relaxation_time_1e10_W_per_m_K2_s": {"300 K": 1.9, "600 K": 1.1, "900 K": 0.81}, "doping_at_that_power_factor_per_cm3": {"300 K": 1e+21, "600 K": 1e+21, "900 K": 1e+21}, "seebeck_coefficient_at_that_power_factor_microvolt_per_K": {"300 K": 208, "600 K": 209, "900 K": 211}, "gap_of_these_bands_eV": 5.25}, "structure": {"cell": {"a": 5.231, "c": 12.982}, "sites": [["Zn", "2b", 0, 0, 0.25], ["Ni", "2c", 0.5, 0.5, 0], ["C", "8o", 0.3242, 0.3242, 0.0989], ["N", "8o", 0.2108, 0.2108, 0.1603]], "relaxed_in": "r²SCAN", "starting_structure": "a calculated one from the Open Quantum Materials Database"}, "ground_state": {"method": "r²SCAN", "program": "dft", "energy_above_hull_meV_per_atom": 239, "magnetic_order": "none"}, "notes_on_the_results": {"notes": ["The holes are so heavy that they may hop rather than move in bands, which the calculation assumes.", "The bands are r²SCAN's, corrected by a fit to HSE06's own levels at 48 k-points. Near the edges the fit misses a point that is left out of it by about 18 meV, on average.", "The bands have a gap of 5.25 eV, against a gap of 3.42 eV in r²SCAN with spin–orbit coupling.", "The sums count the calculated bands' states within 1.2 eV of the band edges, with BoltzTraP2's limit on the Fermi function's argument (fd._FD_XMAX) set to 60. For the second set, our script finds the mean squared velocity at each energy in bins of 0.005 meV, on up to eight randomly shifted k-meshes.", "BoltzTraP2 interpolated the bands from 243 k-points that symmetry leaves distinct, and misses further points near the edges by about 1 meV. The crystal's lattice planes lie up to 13.0 Å apart, so each k-point near a band edge was put on a line of 16 across the zone, at right angles to those planes. As a check, the sums were repeated with lines of half as many, and with a Fourier series that is smoother from one line to the next, each time with other random shifts. That changes the given tables of Seebeck coefficients and conductivities by 3% or less, with a coefficient's size taken as at least 86 μV/K and at most 500.", "The highest power factor is sought among the dopings of 10¹⁷ to 10²¹ per cm³ that give the coefficient the carriers' own sign, and leave the Fermi level within 0.5 eV of the gap. At 300, 600 and 900 K it is still rising at one of those limits."]}, "run_times": {"this_property": ["r²SCAN+SOC single point with band energies, 4 runs (20 atoms, 32 k-points): from 11 s (bands at 6 k-points) to 26 s (bands at 57 k-points) on 16 vCPUs (AMD EPYC), summing to 68 s.", "Gaussian-process model of a hybrid's correction to the bands, 4 runs: 1 s each on 4 vCPUs (Intel Xeon), summing to 4 s.", "HSE06+SOC single point with band energies, 4 runs (20 atoms, 16 k-points, light settings): from 54 s (bands at 9 k-points) to 84 s (bands at 12 k-points) on 32 vCPUs, summing to 4.3 min.", "r²SCAN+SOC single point with band energies, 2 runs (20 atoms, 32 k-points): 63 s (bands at 95 k-points) and 84 s (bands at 96 k-points) on 16 vCPUs (Intel Xeon).", "BoltzTraP2, band interpolation and Boltzmann transport, 3 runs (20 atoms, 12 bands): from 23 s (135 irreducible k-points) to 27 s (243 irreducible k-points) on 4 vCPUs (Intel Xeon), summing to 76 s.", "Together these used 3.4 vCPU-hours."]}}